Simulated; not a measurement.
{"formula": "Ba2Pd6ZnIn", "space_group": "R-3", "property": "plasma frequency and Fermi velocity", "method": {"name": "r²SCAN", "program": "The DFT code and BoltzTraP2 26.3.1", "known_error": "In our tests on 28 metals, its plasma frequencies missed the measured ones by 13% in the median and were mostly too high, most of all in the magnets Fe and FeSn, at 1.7 and 2.6 times the measured."}, "notes": ["BoltzTraP2 interpolated the bands from 464 irreducible k-points. The sums over the Fermi surface are at 300 K, without spin–orbit coupling. The plasma frequency is Drude's, unscreened. All electrons are taken to have one mean free path λ, which isn't calculated. Correlations that make electrons heavier are left out."], "structure": {"cell": {"a": 6.833, "c": 16.452}, "sites": [["Ba", "6c", 0, 0, 0.1996], ["Pd", "18f", 0.054, 0.2575, 0.6312], ["Zn", "3a", 0, 0, 0], ["In", "3b", 0, 0, 0.5]], "relaxed_in": "r²SCAN", "starting_structure": "a calculated one from the Alexandria database"}, "values": {"plasma_frequency_eV": 2.88, "rms_fermi_velocity_1e5_m_per_s": 4.09, "resistivity_times_mean_free_path_1e-16_ohm_m2": 26.2, "lowest_plasma_frequency_eV": 2.13, "highest_plasma_frequency_eV": 3.19, "resistivity_times_mean_free_path_along_best_axis_1e-16_ohm_m2": 22.0, "resistivity_times_mean_free_path_along_worst_axis_1e-16_ohm_m2": 42.1}, "ground_state": {"method": "r²SCAN", "program": "dft", "energy_above_hull_meV_per_atom": 80, "magnetic_order": "none"}, "notes_on_the_results": {"notes": ["The plasma frequency is 3.19 eV in the ab plane and 2.13 along c, with a root mean square of 2.88. On their own k-mesh, these sums have 0.42 states per eV and atom at the Fermi level.", "The resistivity times λ is 22.0 × 10⁻¹⁶ Ω m² in the ab plane and 42.1 along c, with a harmonic mean of 26.2."]}, "run_times": {"this_property": ["r²SCAN single point with band energies, 5 runs (10 atoms, 6×6×6 k-mesh): from 16 s (bands at 60 k-points) to 64 s (bands at 320 k-points) on 16 vCPUs (Intel Xeon), summing to 3.1 min.", "BoltzTraP2, band interpolation and Boltzmann transport, 3 runs (10 atoms, 6 bands): from 4 s (60 irreducible k-points) to 6 s (464 irreducible k-points) on 4 vCPUs (AMD EPYC), summing to 15 s.", "Together these used 50 vCPU-minutes."]}}